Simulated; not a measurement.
{"formula": "ScZrFe2Ge2C", "space_group": "Cm", "property": "orbital make-up of the electronic states", "method": {"name": "r²SCAN, with Löwdin's projections of the states", "program": "our DFT code", "known_error": "In our tests on 61 crystals, our DFT code and VASP agreed within 0.05 eV on a centre and 1 point on a share nine times in ten, but another choice of orbitals often changes a share by 10 to 60% of itself, and typically moves a centre by 0.1 eV, or by 0.3 for an early metal's d and 0.7 for a metal's p."}, "notes": ["Our DFT code projects the states on free atoms' orbitals, made orthogonal by Löwdin's method, and our own script averages over energy, so counts and shares are approximate.", "A shell's centre is the mean energy of the middle 80% of its filled states, over all its element's atoms, and its marks are the means around their 10% and 90% points. Its count includes its share of the bonds, so a formally empty shell has one too.", "Energies are from the Fermi level, and states are counted down to −12 eV, or −17 for Sc 3d, Zr 4d, Ge 4s, Ge 4p and C 2p. A shell may have gaps between its marks, so its centre is a mean and needn't be a level. Weight in a distant band can pull a mark far out, and the centre too.", "Densities of states are of both spins, and are converged to about 5%, except beside narrow peaks and in dips. Those at the Fermi level are averaged over about 0.1 eV, so beside a steep edge they take in its tail.", "The rest of the states lies in shells that aren't named, such as most elements' outer s, or in no orbital, as between the atoms. Most metals' empty p shells aren't projected on, so their neighbours' counts and shares take in part of that weight.", "The d shell of Sc is wide enough to take in part of the neighbours' states, so its weight in the filled states and at the Fermi level can be too high.", "The remaining notes are on the crystal's structure and ground state.", "r²SCAN puts the magnetic metals Cr, Fe and Co too low in energy beside many of their compounds, so one that has been made can seem unstable, most of all where that element is among its competing phases.", "A non-collinear magnetic order, of which none was calculated, may be lower.", "r²SCAN can give a metal moments that are too large, or that the real one lacks, and can choose the wrong order."], "values": {"filled_shells": {"Sc 3d": {"electrons_per_atom": 1.9, "centre_eV": -2.46, "lower_mark_eV": null, "upper_mark_eV": -0.4}, "Zr 4d": {"electrons_per_atom": 3.1, "centre_eV": -2.87, "lower_mark_eV": null, "upper_mark_eV": -0.6}, "Fe 3d": {"electrons_per_atom": 6.7, "centre_eV": -3.05, "lower_mark_eV": -5.1, "upper_mark_eV": -1.0}, "Ge 4s": {"electrons_per_atom": 1.4, "centre_eV": -9.59, "lower_mark_eV": -11.2, "upper_mark_eV": -5.4}, "Ge 4p": {"electrons_per_atom": 3.2, "centre_eV": -3.66, "lower_mark_eV": -6.7, "upper_mark_eV": -1.3}, "C 2p": {"electrons_per_atom": 3.4, "centre_eV": -4.02, "lower_mark_eV": -5.6, "upper_mark_eV": -1.6}}, "states_at_the_fermi_level_per_eV_per_atom": 0.34, "mean_states_per_eV_per_atom_in_ranges_from_the_fermi_level": {"−1.5 to 0 eV": 0.5, "−0.3 to 0 eV": 0.3, "0 to 0.3 eV": 0.37, "0 to 1.5 eV": 0.62}, "shares_at_the_fermi_level_percent": {"Fe 3d": 35, "Zr 4d": 24, "Sc 3d": 20, "Ge 4p": 10, "C 2p": 5, "Ge 4s": 1, "the rest": 5}, "states_at_the_fermi_level_per_eV_per_atom_of_its_element": {"Sc 3d": 0.47, "Zr 4d": 0.58, "Fe 3d": 0.42, "Ge 4s": 0.008, "Ge 4p": 0.12, "C 2p": 0.12}}, "structure": {"cell": {"a": 10.312, "b": 3.621, "c": 6.66, "beta": 123.89}, "sites": [["Sc", "2a", 0, 0, 0], ["Zr", "2a", 0.121, 0, 0.5577], ["Fe", "2a", 0.3581, 0, 0.1983], ["Fe", "2a", 0.7638, 0, 0.3595], ["Ge", "2a", 0.4163, 0, 0.6215], ["Ge", "2a", 0.7047, 0, 0.9401], ["C", "2a", 0.5623, 0, 0.2845]], "relaxed_in": "r²SCAN", "starting_structure": "a calculated one from the Open Quantum Materials Database"}, "ground_state": {"method": "r²SCAN", "program": "our DFT code", "energy_above_hull_meV_per_atom": 52, "magnetic_order": "antiferromagnetic"}, "notes_on_the_results": {"notes": ["Part of Sc 3d lies far down, among the s bands, which pull its lower mark down to −7.5 eV, so that isn't given as a value.", "Part of Zr 4d lies far down, among the s bands, which pull its lower mark down to −8.0 eV, so that isn't given as a value.", "Within 1.5 eV of the Fermi level the density of states, per eV and atom and averaged over about 0.1 eV, is highest (0.82) at +0.95 eV. Within 1.5 eV of the Fermi level it is lowest (0.28) at −0.25 eV."]}, "run_times": {"this_property": ["Our DFT code, r²SCAN single point with density of states (14 atoms, 400 k-points, 2,527-point k-mesh for the density of states, spin-polarised): 6.8 min on 16 vCPUs (AMD EPYC)."]}}